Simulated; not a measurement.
{"formula": "YF3", "space_group": "P6_3/m", "property": "dielectric response", "method": {"name": "r²SCAN perturbation theory, at 0 K", "program": "dft", "known_error": "In our tests against measurements, in r²SCAN, electronic permittivities of main-group and closed-shell compounds were typically 4% too high (65 crystals), and static ones under 20 were 4% off (85, mostly measured at room temperature)."}, "notes": ["The indices and the reflectance, at normal incidence, hold well below the gap and above the vibrations, and the polarisability is by Clausius and Mossotti's relation. A single permittivity is a mean over directions, and the single index and the reflectance follow from the mean electronic permittivity. The principal indices are listed lowest first, and the birefringence is their spread.", "Tensors have x along a and y in the plane of a and b, and a Born tensor is that of the atom at its site's listed position, with a row for each direction of the field.", "The listed frequencies are harmonic, at Γ and transverse, with each degenerate set given once. Stability away from Γ wasn't calculated.", "The remaining notes are on the crystal's structure and ground state.", "The gap of a halide in r²SCAN is typically 25 to 35% too narrow, by our tests."], "values": {"static_permittivity": 7.25, "electronic_permittivity": 2.37, "ionic_permittivity": 4.88, "refractive_index": 1.54, "principal_refractive_indices": [1.523, 1.523, 1.574], "birefringence": 0.051, "reflectance_below_the_gap": 0.045, "electronic_polarisability_Å3_per_formula_unit": 4.0, "static_permittivity_tensor": [[6.38, 0, 0], [0, 6.38, 0], [0, 0, 9.0]], "electronic_permittivity_tensor": [[2.32, 0, 0], [0, 2.32, 0], [0, 0, 2.48]], "born_charges_e": [{"site": "Y", "mean": 3.62, "tensor": [[3.45, -0.01, 0], [0.01, 3.45, 0], [0, 0, 3.96]]}, {"site": "F", "mean": -1.21, "tensor": [[-0.72, 0.04, 0], [0.03, -1.58, 0], [0, 0, -1.32]]}], "infrared_active_frequencies_cm-1": [252, 287, 339], "permittivity_that_each_adds": [2.17, 2.54, 0.17], "other_optical_frequencies_cm-1": [156, 208, 214, 250, 279, 323, 334, 366, 377, 381, 470], "highest_polar_longitudinal_frequency_cm-1": 483}, "measured": ["Measured on YF3 (Pnma): electronic permittivity 2.397 (along b, 295 K, polarized infrared reflectance).", "Measured on YF3 (Pnma): electronic permittivity 2.453 (along c, 295 K, polarized infrared reflectance).", "Measured on YF3 (Pnma): electronic permittivity 2.289 (along a, 295 K, polarized infrared reflectance).", "Measured on YF3 (Pnma): highest zone-centre phonon 514 cm⁻¹ (295 K, polarized Raman).", "Measured on YF3 (Pnma): refractive index 1.46 (at 2500 nm).", "Measured on YF3 (Pnma): static permittivity 8.573 (along a, 295 K, polarized infrared reflectance).", "Measured on YF3 (Pnma): static permittivity 9.723 (along b, 295 K, polarized infrared reflectance)."], "structure": {"cell": {"a": 5.872, "c": 3.576}, "sites": [["Y", "2c", "1/3", "2/3", 0.25], ["F", "6h", 0.4053, 0.0855, 0.25]], "relaxed_in": "r²SCAN", "starting_structure": "a calculated one from the Open Quantum Materials Database"}, "ground_state": {"method": "r²SCAN", "program": "dft", "energy_above_hull_meV_per_atom": 18, "magnetic_order": "none"}, "notes_on_the_results": {"notes": ["Of the 4.88 that the ions add to the mean permittivity, 2.54 comes from the vibration at 287 cm⁻¹ (kinetic energy 61% F and 39% Y) and 2.17 from that at 252 cm⁻¹ (61% F and 39% Y). The polar vibrations' mean frequency, weighted by what each adds and taken over inverse squares, is 271 cm⁻¹.", "The lowest optical vibration's kinetic energy is 96% Y, and the highest one's 100% F.", "The structure's symmetry forbids piezoelectricity.", "The remaining notes are on the crystal's structure and ground state.", "The crystal lies 18 meV per atom above another structure of this formula, a measured one (COD 4124705) in space group Pnma."]}, "run_times": {"this_property": ["r²SCAN DFPT Γ-point phonons, permittivity and Born charges with their ground state (8 atoms, 112 k-points, further k-points of its own for the field's response): 13 s on 16 vCPUs (AMD EPYC)."]}}